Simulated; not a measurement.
{"formula": "Sr2CaAuN", "space_group": "P4/mmm", "property": "Mössbauer parameters", "of": {"nucleus": "197Au"}, "method": {"name": "r²SCAN+rVV10", "program": "dft", "known_error": "Those of linear gold(I) were 11 to 38% too small, and those of square-planar gold(III) up to 1.9 mm/s off, most of all where the measured one is near zero."}, "notes": ["Spin–orbit coupling is left out, which can move the gradients at and beside Au. In our tests it moved some heavy elements' by next to nothing, and Bi's in Bi₂Se₃ by over half.", "The line was fitted to shifts from −1.47 to +2.45 mm/s, so one outside that range may be further off."], "structure": {"cell": {"a": 5.162, "c": 4.755}, "sites": [["Sr", "2e", 0, 0.5, 0.5], ["Ca", "1a", 0, 0, 0], ["Au", "1c", 0.5, 0.5, 0], ["N", "1b", 0, 0, 0.5]], "relaxed_in": "r²SCAN+rVV10", "starting_structure": "a calculated one from the Alexandria database"}, "values": {"sites": {"Au": {"isomer_shift_mm_per_s": null, "quadrupole_splitting_mm_per_s": 0.8, "Vzz_1e21_V_per_m2": 7.59, "asymmetry": 0, "Vzz_axis": "along c"}}}, "ground_state": {"method": "r²SCAN+rVV10", "program": "dft", "energy_above_hull_meV_per_atom": 96, "magnetic_order": "none"}, "notes_on_the_results": {"notes": ["The parameters are for atoms at rest. Velocities are for the γ ray of 77.3 keV. The splitting has the sign of eQVzz, for the ground level's tabulated quadrupole moment Q of +547 mb (Stone, IAEA, INDC(NDS)-0833, 2021).", "At Au the isomer shift comes out as +5.70 mm/s.", "By Löwdin's projections in the DFT code, Au's d orbitals hold 9.72 electrons, and dxy + dx²−y² − (dxz + dyz)/2 − dz² is 0.00, with z along the axis of Vzz. These counts move charge from anions to cations, so they compare only between sites with like neighbours, and to about 0.03 electron. A positive imbalance makes Vzz more positive, but uneven p orbitals, which aren't counted, often outweigh it.", "The isomer shift is against a source in Pt, from the density at the nucleus by a straight line that is fitted to the measured shifts of 12 sites. It misses those by nearly a fifth of their range, so the shift isn't given as a value."]}, "run_times": {"this_property": ["r²SCAN+rVV10 single point with electric field gradients (5 atoms, 2,904 k-points): 31 s on 4 vCPUs (Intel Xeon).", "r²SCAN+rVV10 single point with electric field gradients on a coarser k-mesh as a check (5 atoms, 1,458 k-points): 13 s on 4 vCPUs (Intel Xeon).", "r²SCAN+rVV10 single point (5 atoms, 686 k-points): 12 s on 4 vCPUs (AMD EPYC).", "Together these used 3.7 vCPU-minutes."]}}